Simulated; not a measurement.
{"formula": "La2Ni12Cu5", "space_group": "R-3m", "property": "relaxed structure and formation energy", "method": {"name": "r²SCAN", "program": "dft", "known_error": "On magnetic metals in our tests, it missed measured formation enthalpies by 0.08 eV per atom and volumes by 2% on average. Its competing phases and elements may have used any of our builds. Put on one zero, their energies agreed within 0.13 meV per atom in nine of ten, but about one magnetic run in fifty ended in another state."}, "notes": ["A learned potential took the relaxation's first steps, and DFT finished it. No distortion of lower symmetry was looked for, except any that an order of spins or orbitals brings, so the crystal may be unstable against one.", "The hull is built from a list of measured and predicted phases of these elements, in the same method. Most of those were relaxed by a learned potential and then loosely by DFT, which in a few left the potential's cell as it was.", "In our tests the cohesive energies of 22 transition metals missed by 0.4 eV per atom on average, and a compound carries its elements' errors in proportion.", "The states at the Fermi level are averaged over about 0.1 eV.", "A label such as Ni1 counts that element's sites, in the structure's order.", "The formation energy is relative to double hcp La, ferromagnetic fcc Ni and fcc Cu.", "Our list of phases has no other structure of this formula, so none was compared."], "caution": "Some of these results are doubtful; see the notes after them.", "structure": {"cell": {"a": 8.379, "c": 12.174}, "sites": [["La", "6c", 0, 0, 0.3436], ["Ni", "18f", 0.288, 0, 0], ["Ni", "18h", 0.167, 0.833, 0.4894], ["Cu", "6c", 0, 0, 0.0963], ["Cu", "9d", 0.5, 0, 0.5]], "relaxed_in": "r²SCAN", "before_relaxation": {"source": "a calculated one from the Alexandria database", "space_group": "R-3m", "cell": {"a": 8.455, "c": 12.3}, "sites": [["La", "6c", 0, 0, 0.3435], ["Ni", "18f", 0.2901, 0, 0], ["Ni", "18h", 0.1665, 0.8335, 0.4888], ["Cu", "6c", 0, 0, 0.0965], ["Cu", "9d", 0.5, 0, 0.5]]}}, "values": {"formation_energy_eV_per_atom": -0.095, "energy_above_hull_meV_per_atom": 54, "cohesive_energy_eV_per_atom": 4.47, "band_gap_eV": 0.0, "states_at_fermi_level_per_eV_per_atom": 0.85, "unenhanced_sommerfeld_coefficient_mJ_per_K2_per_mol_of_atoms": 2.01, "density_g_per_cm3": 8.75, "volume_Å3_per_atom": 12.99, "magnetic_order": "ferromagnetic", "kind_of_order_is_decided_in_this_method": true, "net_moment_μB_per_formula_unit": 3.39, "dimensions_of_bonding": 3, "is_polar": false, "nearest_neighbours_Å": {"Cu–Cu": 2.35, "Ni–Cu": 2.38, "La–Ni": 3.0}, "neighbours": {"La": "15 Ni (9 at 3.00, 3 at 3.15 and 3 at 3.16 Å), 4 Cu (1 at 3.01 and 3 at 3.24 Å) and 1 La at 3.81 Å", "Ni1": "4 Cu (2 at 2.38 and 2 at 2.68 Å), 6 Ni (2 at 2.41, 2 at 2.49 and 2 at 2.60 Å) and 2 La at 3.00 Å [distorted icosahedron]", "Ni2": "3 Cu (2 at 2.42 and 1 at 2.61 Å), 6 Ni (2 at 2.44, 2 at 2.49 and 2 at 2.60 Å) and 3 La (1 at 3.00, 1 at 3.15 and 1 at 3.16 Å) [distorted icosahedron]", "Cu1": "4 Cu (1 at 2.35 and 3 at 2.57 Å), 9 Ni (3 at 2.61 and 6 at 2.68 Å) and 1 La at 3.01 Å", "Cu2": "8 Ni (4 at 2.38 and 4 at 2.42 Å), 2 Cu at 2.57 Å and 2 La at 3.24 Å [icosahedron]"}, "lowest_mixture_of_other_formulas": [{"formula": "LaNi5", "space_group": "P6/mmm", "share_of_atoms": 0.632, "formation_energy_eV_per_atom": -0.235, "structure_is_from": "the Materials Project"}, {"formula": "Cu", "share_of_atoms": 0.263}, {"formula": "Ni", "share_of_atoms": 0.105}], "energy_above_that_mixture_meV_per_atom": 54}, "notes_on_the_results": {"notes": ["The relaxed crystal is itself among the listed phases, one from Alexandria.", "DFT often gives a metal weak moments that the real one lacks, so this one's may not be real."]}, "run_times": {"relaxation_and_ground_state": ["The learned potential PET-OMat, first guess at the structure, which DFT may not use (19 atoms): 7 s on 4 vCPUs (AMD EPYC).", "r²SCAN single point, 2 runs (19 atoms): 31 s (50 k-points, spin-polarised) and 44 s (200 k-points, light settings) on 4 vCPUs (Intel Xeon).", "r²SCAN single point, 2 runs (19 atoms, spin-polarised): 31 s (200 k-points, light settings) and 56 s (400 k-points) on 16 vCPUs (Intel Xeon).", "r²SCAN relaxation (19 atoms, 175 k-points, spin-polarised, 5 steps): 49 s on 16 vCPUs (Intel Xeon).", "r²SCAN single point, 7 runs (spin-polarised): from 86 s (38 atoms, 100 k-points, light settings) to 7.2 min (19 atoms, 200 k-points, light settings) on 16 vCPUs (Intel Xeon), summing to 26 min.", "r²SCAN single point with band energies (19 atoms, 400 k-points, bands at 110 k-points, spin-polarised): 86 s on 16 vCPUs (Intel Xeon).", "Together these used 8.1 vCPU-hours."]}}